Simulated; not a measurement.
{"formula": "C5H9NO5Rh", "space_group": "P-1", "property": "band gap", "method": {"name": "HSE06, without phonons or spin–orbit coupling, but for the values that name the coupling", "program": "dft", "known_error": ""}, "notes": ["If this gap lies between the filled and the empty d levels of Rh, excitations within that shell can absorb light far below it.", "Coordinates of k are in the reciprocal axes of the conventional cell."], "structure": {"cell": {"a": 6.418, "b": 7.065, "c": 9.641, "alpha": 97.08, "beta": 97.9, "gamma": 112.32}, "sites": [["N", "2i", 0.1837, 0.2361, 0.4795], ["H", "2i", 0.0689, 0.7576, 0.4073], ["H", "2i", 0.0327, 0.6391, 0.1444], ["H", "2i", 0.1068, 0.1224, 0.2648], ["H", "2i", 0.1943, 0.2639, 0.6978], ["H", "2i", 0.1801, 0.4801, 0.6275], ["H", "2i", 0.2872, 0.414, 0.0636], ["H", "2i", 0.4111, 0.1108, 0.5618], ["H", "2i", 0.4413, 0.1819, 0.3919], ["H", "2i", 0.4586, 0.6236, 0.4503], ["Rh", "2i", 0.3809, 0.9376, 0.883], ["C", "2i", 0.0413, 0.1776, 0.3537], ["C", "2i", 0.1179, 0.3103, 0.6071], ["C", "2i", 0.1718, 0.7478, 0.1026], ["C", "2i", 0.3493, 0.2902, 0.0453], ["C", "2i", 0.4073, 0.225, 0.4961], ["O", "2i", 0.1324, 0.7413, 0.9696], ["O", "2i", 0.1529, 0.8183, 0.6639], ["O", "2i", 0.2678, 0.1682, 0.9256], ["O", "2i", 0.3535, 0.8627, 0.1919], ["O", "2i", 0.4933, 0.286, 0.1469]], "relaxed_in": "r²SCAN+rVV10", "starting_structure": "a measured one from the Crystallography Open Database"}, "values": {"band_gap_eV": 3.94, "gap_type": "direct", "valence_top_at": "zone-boundary point k = (0.5, 0, 0)", "conduction_bottom_at": "zone-boundary point k = (0.5, 0, 0)", "least_direct_gap_eV": 3.94, "band_gap_with_spin_orbit_eV": 3.88}, "ground_state": {"method": "r²SCAN+rVV10", "program": "dft", "energy_above_hull_meV_per_atom": 201, "band_gap_eV": 2.31, "magnetic_order": "none"}, "notes_on_the_results": {"notes": ["The conduction bands are as low at the zone-boundary point k = (0.5, 0, −0.5), to within 0.01 eV.", "The gap with spin–orbit coupling is HSE06's, less the 0.06 eV that the coupling takes from the gap in r²SCAN on this structure."]}, "run_times": {"this_property": ["HSE06 single point with band energies (42 atoms, 24 k-points, bands at 5 k-points): 38 s on 16 vCPUs (Intel Xeon).", "r²SCAN single point, 2 runs (42 atoms): 7 s (24 k-points) and 28 s (120 k-points) on 16 vCPUs (Intel Xeon).", "r²SCAN single point with band energies, 2 runs (42 atoms, 24 k-points): 12 s (bands at 74 k-points) and 21 s (bands at 103 k-points) on 16 vCPUs.", "r²SCAN+SOC single point with band energies (42 atoms, 24 k-points, with a search for the band edges over many further k-points): 26 s on 16 vCPUs (Intel Xeon).", "Together these used 35 vCPU-minutes.", "Of these, the runs added for a study of the band edges with spin–orbit coupling (methods run: r²SCAN, r²SCAN+SOC) used 25 vCPU-minutes.", "A calculation may also rest on runs that weren't added for it."]}}